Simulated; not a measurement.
{"title": "ClF₃ breaking its Cl–F bond, on bare Re(0001)", "sort": "an etchant's dissociation", "process": "chemical etching, by neutral molecules or atoms in a vacuum, with no ions, light or solvent", "equation": "the surface + ClF₃(g) → ClF (on 3 Re) + F (on 1 Re) + F (on 3 Re), where Cl65–F67 is stretched by over a fifth", "notation": "A star marks an atom that is bound to the rest of the solid, a dot a dangling bond, and (g) one molecule or atom in the gas.", "surface": "bare Re(0001).", "molecules": ["ClF₃, chlorine trifluoride"], "series": [{"series": "A molecule breaks one of its bonds on a bare surface (the surface: bare Re(0001))", "what_changes": "the etchant", "here": "ClF₃"}, {"series": "A molecule breaks one of its bonds on a bare surface (the etchant: ClF₃)", "what_changes": "the surface and its site", "here": "bare Re(0001)"}], "method": {"slab": "The slab was cut from the bulk crystal, with 4 atomic layers. The lowest 2 are held at the bulk's places. For this record DFT relaxed all but the 32 held atoms of the slab's 64 (Re₆₄), in a periodic cell of 11.01 by 11.01 Å at 120° (1.05 nm²) that is 25 Å high.", "dft": "Plane-wave PAW DFT, with a cutoff of 570 eV (around which the plane waves fade out), a 3×3 mesh of k-points centred on Γ, Gaussian smearing of 0.2 eV and a dipole correction. Each gas is one molecule in a box, at the same cutoff. Structures were converged on r²SCAN+rVV10's own forces, to 0.03 eV/Å unless a doubt says otherwise, by our optimiser, in which a learned potential only chooses the next point. Each energy is then a single point with a search for lower electronic states, magnetic ones included. The values in rev-vdW-DF2 and RPBE are such single points on r²SCAN+rVV10's structures, and not those methods' own minima or saddles. RPBE has no dispersion term, so can put a state that dispersion binds, as it does a large adsorbed molecule, far too high.", "search": "Paths were searched with the potential PET-MAD (PET-MAD-S 1.6, learned from r²SCAN without spin), with D3(BJ) added. From 4 choices of reacting atoms it relaxed 80 poses with the bonds half made, tried to climb from 2 of them to saddles, and drove the bonds from 10 other starts, and found 10 paths, repeats included. The choices were of these sorts: with only F drawn to Re; with F drawn to Re and Cl to Re. One of the lowest paths was then tried in DFT. A lower path, or another reaction altogether, may exist. Any barrier between the gas and the path's start wasn't searched for in DFT. Beside those counts, a second search from 23 new starts, with another learned potential, offered DFT no further path. The lowest product was sought from poses of the whole gas, and then by 532 relaxations in another learned potential, with the fragments set down at random sites or as in like cases' products. DFT relaxed 1 of the forms that those searches gave. The times that are listed leave out those searches' runs on the potentials.", "zero_point_terms": "They are harmonic, from the vibrations of 6 atoms at and around the reacting bonds, with all the others held."}, "known_errors": ["This sort of step hasn't been checked against measurements. Where 17 saddles from the same search were set against experiments, mostly for small molecules on silicon and metals, r²SCAN+rVV10's energy from the gas was off by 0.38 eV on average (70% of their mean size), and too low in 16. In a related check of 14 measured bonds of H, O, Cl and I atoms to metals, r²SCAN+rVV10 overbound by a mean 12% (28% in the four with a halogen), where RPBE erred by 5%.", "In a random 44 steps with a whole barrier, a harder search from another seed moved that by a mean 0.04 eV (3%), and lowered no highest saddle by over 0.05 eV, but in two it found only a barrier 0.3 or 0.5 eV (5 or 48%) higher. Of eight with a partial or stray path, it lowered one by 1.05 eV (75% of those barriers' mean). Of 11 with no barrier, it gave a saddle in one. ", "Energies are electronic ones, extrapolated to no smearing, with no zero-point, thermal or entropy terms and no spin–orbit coupling. They hold for this slab and coverage, and the slab's size wasn't varied for this case."], "doubts": ["Some of these results are doubtful; see the notes after them."], "reacting_bonds": {"mechanism_searched": "One Cl–F bond parts. The halves were drawn towards open atoms of the surface, but are free to end anywhere, or to part further.", "site_and_mechanism": "with F drawn to Re and Cl to Re", "bonds_to_break": ["F66–Cl65"], "pairs_that_the_search_drew_together": ["Re49–F66", "Re50–Cl65"]}, "outcome": "No barrier was found along this path. DFT followed it downhill to the reacted state. It starts 0.50 eV below the reactants apart, with the gas's nearest atom 3.3 Å from one of the surface's. The lowest product found in which three of the gas's bonds have parted is Cl (on 3 Re) + 3 F (each on 3 Re). A separate search gave no usable product with just one of the gas's bonds parted.", "values": [{"quantity": "barrier from the path's start to its end", "definition": "No saddle was found, in r²SCAN+rVV10. The other methods didn't test that.", "eV": {"r²SCAN+rVV10": 0.0}}, {"quantity": "reaction energy", "definition": "The energy of the path's end less that of the reactants apart. It's negative where the step releases energy. The product is the minimum in which this path ends, and may not be the lowest.", "eV": {"r²SCAN+rVV10": -7.27, "rev-vdW-DF2": -6.6, "RPBE": -5.72}, "agreement": "The slab's 2 methods with dispersion agree on the sign, and span 0.67 eV, or 9% of r²SCAN+rVV10's value. RPBE, without dispersion, has the same sign as r²SCAN+rVV10.", "zero_point_term_to_add_eV": {"r²SCAN+rVV10": -0.03}}, {"quantity": "reaction energy to the lowest product found", "definition": "The energy of a further splitting, to the lowest product of a separate search over sites and conformers, which a learned potential proposed and DFT relaxed. No path to that product was calculated. This case's series take this value. In it Cl65 is bonded to Re53, Re57 and Re58; F66 is bonded to Re49, Re52 and Re64; F67 is bonded to Re50, Re51 and Re62; F68 is bonded to Re50, Re55 and Re54.", "eV": {"r²SCAN+rVV10": -11.31, "rev-vdW-DF2": -9.98, "RPBE": -8.59}, "agreement": "The slab's 2 methods with dispersion agree on the sign, and span 1.33 eV, or 12% of r²SCAN+rVV10's value. RPBE, without dispersion, has the same sign as r²SCAN+rVV10."}], "states": {"about": "All of these are r²SCAN+rVV10's, unless a key names another method. An atom's number is its place in the cell, and a bonded neighbour is any atom within about 1.3 times the sum of the covalent radii, which at a saddle can be a mere contact. Energies count from the surface before the step, with any arriving gas far away. Where a molecule has no bound empty level, its LUMO is a state of its box. A d band's centre is taken from 10 eV below the Fermi level to 5 eV above. The dipole is the whole cell's, and is positive where its positive end is on top.", "in_order": [{"state": "the surface before the step", "is": "a minimum", "bonded_neighbours_Å": {"Re49": "9 Re at 2.62 to 2.75", "Re50": "9 Re at 2.63 to 2.75"}, "bader_charges_e": {"Re49": -0.08, "Re50": -0.08}, "work_function_eV": 5.12, "d_band_centres_from_the_fermi_level_eV": {"Re49": -0.62, "Re50": -0.62}, "dipole_e_Å": 0.11}, {"state": "the arriving gas", "is": "a molecule of ClF₃", "lengths_Å": {"F66–Cl65": 1.71}, "bonded_neighbours_Å": {"Cl65": "F67 1.61, F66 1.71, F68 1.71", "F66": "Cl65 1.71"}, "bader_charges_e": {"Cl65": 1.31, "F66": -0.47}, "homo_lumo_gap_eV": {"r²SCAN+rVV10": 3.45}}, {"state": "the path's start", "is": "no minimum, but the point from which DFT's free relaxation began, as the potential's search placed it", "energy_eV": -0.5, "lengths_Å": {"F66–Cl65": 1.76, "Re49–F66": 3.29, "Re50–Cl65": 3.87}}, {"state": "the path's end", "is": "a minimum", "energy_eV": -7.27, "lengths_Å": {"F66–Cl65": 3.42, "Re49–F66": 2.25, "Re50–Cl65": 2.46}, "bonded_neighbours_Å": {"Re49": "F66 2.25, Cl65 2.55, 9 Re at 2.64 to 2.85", "Re50": "Cl65 2.46, 9 Re at 2.62 to 2.85", "Cl65": "F67 2.02, Re50 2.46, Re54 2.47, Re49 2.55", "F66": "Re52 2.19, Re64 2.19, Re49 2.25"}, "bader_charges_e": {"Re49": 0.25, "Re50": 0.12, "Cl65": -0.25, "F66": -0.69, "sum over the atoms from the gas": -2.06}, "work_function_eV": 6.52, "dipole_e_Å": -0.7, "other_bonds_since_the_reactants": "Re49–Cl65, Re52–F66, Re54–Cl65, Re55–F68 and Re64–F66 formed, and Cl65–F68 parted"}]}, "structures": {"about": "Positions in Å of the reacting groups and the atoms that hold them, with the vacuum along +z. The minima and saddles are r²SCAN+rVV10's. The slab is periodic in its plane, so two bonded atoms may be printed a cell apart.", "the path's start": "Re49 1.38 0.80 12.64; Re50 0.00 3.18 12.63; Re52 2.75 -1.59 12.61; Re54 2.75 3.18 12.62; Re55 1.38 5.56 12.61; Re64 0.00 -1.59 12.61; Cl65 1.10 2.40 16.25; F66 1.48 0.71 15.93; F67 1.19 2.01 17.88; F68 0.73 4.01 16.73", "the path's end": "Re49 1.38 0.84 12.66; Re50 0.00 3.15 12.64; Re52 2.81 -1.62 12.64; Re54 2.75 3.15 12.64; Re55 1.38 5.64 12.90; Re64 -0.06 -1.62 12.64; Cl65 1.37 2.52 14.59; F66 1.38 -0.87 14.12; F67 1.29 3.23 16.48; F68 1.38 5.59 14.77"}, "notes_on_the_results": {"doubts": ["By the path's end, Cl65–F68 parted too. The search didn't ask for that, and the energies include it."]}, "run_times": ["search for the step's paths with the learned potential PET-MAD and D3(BJ) (68 atoms): 528 s on 16 vCPUs (AMD EPYC).", "starts for a second search with the learned potential PET-MAD and D3(BJ) (68 atoms): 394 s on 8 vCPUs (AMD EPYC).", "searches for saddles and their ends with a learned potential, and not DFT (68 atoms): 19 s on one shared H100.", "r²SCAN+rVV10 relaxation, with the learned potential PET-MAD choosing the steps, 2 runs (64 to 68 atoms): 285 to 324 s each on 16 vCPUs (AMD EPYC 9755, Intel Xeon).", "r²SCAN+rVV10 single point, with a search for lower electronic states, 4 runs (64 to 68 atoms): 969 to 3,078 s each on 16 vCPUs (AMD EPYC, AMD EPYC 9755, Intel Xeon).", "r²SCAN+rVV10 relaxation of a molecule in the DFT code, with the learned potential PET-MAD choosing the steps (4 atoms): 16 s on 8 vCPUs (AMD EPYC).", "r²SCAN+rVV10 single point of a molecule in the DFT code, with a search for lower electronic states (4 atoms): 16 s on 8 vCPUs (AMD EPYC).", "r²SCAN+rVV10 search for saddles and their ends in the DFT code, with the learned potential PET-MAD choosing the steps (68 atoms): 2,632 s on 16 vCPUs (Intel Xeon).", "rev-vdW-DF2 single point, with a search for lower electronic states, 3 runs (64 to 68 atoms): 290 to 591 s each on 16 vCPUs (AMD EPYC, Intel Xeon 6975P-C).", "RPBE single point, with a search for lower electronic states, 3 runs (64 to 68 atoms): 336 to 660 s each on 16 vCPUs (AMD EPYC, AMD EPYC 9755, Intel Xeon).", "rev-vdW-DF2 single point of a molecule in the DFT code, with a search for lower electronic states (4 atoms): 15 s on 8 vCPUs (AMD EPYC).", "RPBE single point of a molecule in the DFT code, with a search for lower electronic states (4 atoms): 6 s on 8 vCPUs (AMD EPYC).", "r²SCAN+rVV10 force constants by finite differences in the DFT code, 2 runs (64 to 68 atoms): 415 to 2,542 s each on 16 vCPUs (AMD EPYC, Intel Xeon).", "r²SCAN+rVV10 force constants by finite differences in the DFT code (4 atoms): 137 s on 8 vCPUs (Intel Xeon)."]}